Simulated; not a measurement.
{"formula": "CaMgO2", "space_group": "Pnma", "property": "Bader charges", "method": {"name": "r²SCAN, with Bader's analysis of the density", "program": "our DFT code", "known_error": "In our tests on over 100 crystals, our DFT code's and VASP's mean charges of an element differed by 0.01 e in the median, and by about 0.3 e at most, in perchlorates, where our DFT code's match a calculation with all the electrons."}, "notes": ["Sites are numbered by element in the order of the structure's list, and are given only where an element's atoms differ by 0.05 e or more.", "A Bader charge is not an oxidation state: in a salt it's usually smaller, and in an alloy it also counts how the atoms share the space.", "Our own script averages the atoms' charges, and gives any maximum of the density on a bond between two like atoms of a non-metal or metalloid to those atoms.", "The remaining notes are on the crystal's structure and ground state.", "The gap in r²SCAN is typically 20 to 30% too narrow, by our tests."], "values": {"mean_charges_e": {"Ca": 1.54, "Mg": 1.72, "O": -1.63}, "charges_of_unlike_sites_e": {"O1": -1.6, "O2": -1.66}, "mean_basin_volumes_Å3": {"Ca": 11.4, "Mg": 4.8, "O": 15.4}}, "structure": {"cell": {"a": 5.503, "b": 3.222, "c": 10.611}, "sites": [["Ca", "4c", 0.095, 0.25, 0.1413], ["Mg", "4c", 0.4057, 0.25, 0.8918], ["O", "4c", 0.1436, 0.25, 0.7526], ["O", "4c", 0.223, 0.25, 0.4856]], "relaxed_in": "r²SCAN", "starting_structure": "a calculated one from the Open Quantum Materials Database"}, "ground_state": {"method": "r²SCAN", "program": "our DFT code", "energy_above_hull_meV_per_atom": 102, "magnetic_order": "none"}, "run_times": {"this_property": ["Our DFT code, r²SCAN single point with Bader charges (16 atoms, 216 k-points): 14 s on 4 vCPUs (AMD EPYC)."]}}